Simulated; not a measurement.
{"formula": "KV3Sb5", "space_group": "P6/mmm", "property": "Mössbauer parameters", "of": {"nucleus": "121Sb"}, "method": {"name": "r²SCAN+rVV10", "program": "dft", "known_error": "In our tests its isomer shifts missed 16 measured ones by 0.5 mm/s on average, and its quadrupole couplings missed 83 measured ones of various elements, three of them Sb's, by 10% in the median."}, "notes": ["The parameters are for atoms at rest. Velocities are for the γ ray of 37.13 keV. The coupling is eQVzz, for the ground level's tabulated quadrupole moment Q of −543 mb (Stone, IAEA, INDC(NDS)-0833, 2021). A site's number counts its element's sites in the structure's order.", "The hyperfine field rests on the calculated magnetic order, leaves out its orbital and dipolar parts, and isn't given as a value. At Sb in Pd₂MnSb it was 15% too large (Phys. Rev. C 13, OSTI 7362589).", "The isomer shift is against InSb, from the density at the nucleus by a straight line that is fitted to the measured shifts of 16 sites. In our tests that line put InSb itself at +0.47 mm/s, and not at zero. How well it ranks similar crystals hasn't been tested.", "Spin–orbit coupling is left out, which can move the gradients at and beside Sb. In our tests it moved some heavy elements' by next to nothing, and Bi's in Bi₂Se₃ by over half.", "The gradients are those of the magnetic state, whose order, uneven filling of the orbitals or slight distortion can give a site a gradient or an asymmetry that the structure's symmetry forbids.", "The remaining notes are on the crystal's structure and ground state.", "A non-collinear magnetic order, of which none was calculated, may be lower.", "r²SCAN+rVV10 can give a metal moments that are too large, or that the real one lacks, and can choose the wrong order."], "caution": "The crystal's structure or ground state is in some doubt; see the notes after the results.", "structure": {"cell": {"a": 5.446, "c": 9.036}, "sites": [["K", "1a", 0, 0, 0], ["V", "3g", 0.5, 0, 0.5], ["Sb", "1b", 0, 0, 0.5], ["Sb", "4h", "1/3", "2/3", 0.2465]], "relaxed_in": "r²SCAN+rVV10", "starting_structure": "a calculated one from the Open Quantum Materials Database"}, "values": {"sites": {"Sb1": {"isomer_shift_mm_per_s": 1.01, "quadrupole_coupling_mm_per_s": -16.01, "Vzz_1e21_V_per_m2": 36.5, "asymmetry": 0.01, "Vzz_axis": "along c", "contact_hyperfine_field_T": null}, "Sb2": {"isomer_shift_mm_per_s": -1.62, "quadrupole_coupling_mm_per_s": 15.56, "Vzz_1e21_V_per_m2": -35.5, "asymmetry": 0.01, "Vzz_axis": "along c", "contact_hyperfine_field_T": null}}, "mean_isomer_shift_mm_per_s": -1.09}, "ground_state": {"method": "r²SCAN+rVV10", "program": "dft", "energy_above_hull_meV_per_atom": 25, "magnetic_order": "ferrimagnetic", "kind_of_order_is_decided_in_this_method": false}, "notes_on_the_results": {"notes": ["At Sb1 the calculation gives a contact hyperfine field of −1.6 T, counted as positive along the crystal's net spin moment.", "At Sb2 the calculation gives a contact hyperfine field of −0.6 T, counted as positive along the crystal's net spin moment.", "By Löwdin's projections, Sb1's valence shell holds 1.61 s and 3.62 p electrons, of which the p orbital along the axis of Vzz holds 1.04 electrons, and the two across it 1.29 each on average; Sb2's valence shell holds 1.76 s and 3.51 p electrons, of which the p orbital along the axis of Vzz holds 1.41 electrons, and the two across it 1.05 each on average. These counts move charge from anions to cations, so they compare only between sites with like neighbours, and to about 0.03 electron. In our tests such counts followed large changes of a gradient, but not always those of about 10%. In a few test crystals an s electron was worth about −19 mm/s of shift, and a p electron +1.", "The remaining notes are on the crystal's structure and ground state.", "The magnetic order is undecided, since most of the net moment is that of V spins, alone or in chains or layers, on which the other spins' couplings largely cancel, and no order was obtained that differs only in that these alternate.", "In its magnetic order, a distortion strains the crystal by up to 0.5% and shifts atoms by up to 0.01 Å, which is averaged out in the structure that is given."]}, "run_times": {"this_property": ["r²SCAN+rVV10 single point with electric field gradients, 2 runs (9 atoms, spin-polarised): 60 s (864 k-points) and 2.0 min (1,620 k-points) on 16 vCPUs (AMD EPYC).", "r²SCAN+rVV10 single point (9 atoms, 384 k-points, spin-polarised): 41 s on 16 vCPUs (AMD EPYC).", "Together these used 59 vCPU-minutes."]}}